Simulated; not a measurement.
{"formula": "CaB2C2", "space_group": "I4/mcm", "property": "point defect", "of": {"defect": "N on C's site"}, "method": {"name": "r²SCAN supercell at one k-point, searched from several starting structures in PBEsol, corrected for its size, and set against HSE06's band edges", "program": "VASP 6.6.1, with our DFT code for the band edges and the permittivity, and pydefect 0.10.1 for the correction", "known_error": "Twenty donors' levels were 0.15 eV from measured ones on average, but the seven deeper than 0.1 eV were 0.4 off and the worst 1.4; formation energies were 0.5 eV off for Schottky and Frenkel pairs, nearly all in halides, and a like calculation of neutral oxygen vacancies was 0.8 eV off."}, "notes": ["Charges from +1 to −1 were calculated, in a supercell of 80 atoms whose images lie 10.6 Å apart. There, at one mean-value k-point, away from Γ, VASP relaxed eight defect structures with PBEsol, and then, with r²SCAN, the best at each charge that the defect held. A relaxation stops, often at its first step in the second functional, once it is predicted to gain under 4 meV more in the first or 8 meV in the second, and that gain is counted. One that runs out of steps may have up to 50 meV left. The size correction (after Kumagai and Oba) uses a static permittivity of 16 to 20 by axis.", "Only the nearest neighbours are listed, so longer bonds may be left out."], "caution": "Some of these results are doubtful; see the notes after them.", "structure": {"cell": {"a": 5.346, "c": 7.391}, "sites": [["Ca", "4a", 0, 0, 0.25], ["B", "8h", 0.1385, 0.6385, 0], ["C", "8h", 0.3404, 0.8404, 0]], "relaxed_in": "r²SCAN", "starting_structure": "a calculated one from the Materials Project"}, "values": {"host_band_gap_eV": 1.0, "stable_charges": [1, 0], "transition_levels": [{"charges": "+1/0", "above_valence_band_eV": 0.97, "below_conduction_band_eV": 0.03, "kind": "shallow donor"}], "formation_energy_with_fermi_level_at_valence_band_top_eV": {"+1": -0.81, "0": 0.17}, "formation_energy_with_fermi_level_in_mid_gap_eV": -0.31, "growth_for_these_energies": {"favours_the_defect": "most", "chemical_potentials_from_elements_at_0_K_eV": {"N": -2.32, "C": -0.29}, "in_equilibrium_with": ["solid CaB₆ from the Materials Project", "solid BN from the Materials Project", "solid Ca₃B₂N₄ from the Materials Project"]}}, "ground_state": {"method": "r²SCAN", "program": "our DFT code", "energy_above_hull_meV_per_atom": 0, "magnetic_order": "none"}, "notes_on_the_results": {"notes": ["Aligned by the mean electrostatic potential, HSE06's valence-band top lies 0.26 eV below r²SCAN's, and its conduction-band bottom 0.05 eV above r²SCAN's, whose gap is 0.68 eV with the supercell's settings. Unless it is said below, a deep level stays put while those edges move, so its depth changes by that edge's shift.", "The level (+1/0) is shallow: no deeper state of its electron was found by a search that began in PBEsol, and a hydrogen-like model with a calculated band mass of 0.64 free-electron masses binds it by roughly 0.025 eV.", "At a charge of +1, it has 3 B at 1.49 to 1.58 Å, where C had 3 B at 1.53 to 1.60 Å.", "At a charge of −1 the extra electrons spread widely from each of the search's usual starting structures that settled in PBEsol, whose conduction band lies too low. So four distorted starting structures were relaxed again at a k-point where that band lies 0.34 eV higher. None gave a settled structure with those electrons localised in the gap. A DX centre isn't ruled out.", "N₂ is taken as no richer than at 1000 K and 1 bar, and all else is at 0 K. With the Fermi level less than 0.81 eV above the valence-band top its energy is below zero, so it would form until it had pushed the Fermi level back.", "The remaining notes are on the crystal's structure and ground state.", "At its size, the gap in r²SCAN is typically 20 to 40% too narrow, by our tests, and can be under half the real one."]}, "run_times": {"this_property": ["Our DFT code, r²SCAN single point (10 atoms, 5×5×5 k-mesh): 6 s on 4 vCPUs (AMD EPYC).", "Our DFT code, HSE06 single point with band energies (10 atoms, 5×5×5 k-mesh, bands at 6 k-points): 40 s on 16 vCPUs (AMD EPYC).", "Our DFT code, r²SCAN single point with band energies (10 atoms, 6×6×6 k-mesh, bands at 4 k-points): 8 s on 4 vCPUs (AMD EPYC).", "Our DFT code, r²SCAN DFPT Γ-point phonons, permittivity and Born charges with their ground state (10 atoms, 192 k-points, 9×9×9 k-mesh for the density and further k-points of its own for the field's response): 22 s on 16 vCPUs (AMD EPYC).", "pydefect, finite-size charge corrections, 7 runs: 2 to 3 s each on 4 vCPUs (AMD EPYC), summing to 15 s.", "Its runs, timed or not, include those on the perfect crystal, and any on an element, but not those behind its hull of competing phases."]}}